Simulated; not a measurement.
{"formula": "La3Pd4Sn6", "space_group": "Pnma", "property": "Bader charges", "method": {"name": "r²SCAN, with Bader's analysis of the density", "program": "our DFT code", "known_error": "In our tests on over 100 crystals, our DFT code's and VASP's mean charges of an element differed by 0.01 e in the median, and by about 0.3 e at most, in perchlorates, where our DFT code's match a calculation with all the electrons."}, "notes": ["Sites are numbered by element in the order of the structure's list, and are given only where an element's atoms differ by 0.05 e or more.", "A Bader charge is not an oxidation state: in a salt it's usually smaller, and in an alloy it also counts how the atoms share the space.", "Our own script averages the atoms' charges, and gives any maximum of the density on a bond between two like atoms of a non-metal or metalloid to those atoms.", "Electrons between the atoms, as in an electride, count as an atom's unless the density has a maximum there.", "The values leave out spin–orbit coupling."], "values": {"mean_charges_e": {"La": 1.53, "Pd": -1.01, "Sn": -0.09}, "charges_of_unlike_sites_e": {"La1": 1.56, "La2": 1.44, "La3": 1.58, "Sn1": 0.14, "Sn2": 0.01, "Sn3": -0.63, "Sn4": 0.02, "Sn5": 0.0, "Sn6": -0.09}, "mean_basin_volumes_Å3": {"La": 23.6, "Pd": 23.0, "Sn": 24.9}}, "structure": {"cell": {"a": 17.005, "b": 4.666, "c": 15.724}, "sites": [["La", "4c", 0.1173, 0.25, 0.2481], ["La", "4c", 0.1489, 0.25, 0.9824], ["La", "4c", 0.3587, 0.25, 0.117], ["Pd", "4c", 0.2094, 0.25, 0.4721], ["Pd", "4c", 0.2166, 0.25, 0.7666], ["Pd", "4c", 0.4529, 0.25, 0.5997], ["Pd", "4c", 0.4876, 0.25, 0.8803], ["Sn", "4c", 0.0529, 0.25, 0.4616], ["Sn", "4c", 0.0562, 0.25, 0.769], ["Sn", "4c", 0.2931, 0.25, 0.6195], ["Sn", "4c", 0.3121, 0.25, 0.3352], ["Sn", "4c", 0.3282, 0.25, 0.8939], ["Sn", "4c", 0.4746, 0.25, 0.4166]], "relaxed_in": "r²SCAN", "starting_structure": "a calculated one from the Materials Project"}, "ground_state": {"method": "r²SCAN", "program": "our DFT code", "energy_above_hull_meV_per_atom": 0, "magnetic_order": "none"}, "run_times": {"this_property": ["Our DFT code, r²SCAN single point with Bader charges (52 atoms, 108 k-points): 2.7 min on 16 vCPUs (AMD EPYC)."]}}